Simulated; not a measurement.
{"formula": "SrZn(SeO3)2", "space_group": "P2_1/c", "property": "electronic permittivity and Born charges", "method": {"name": "HSE06 perturbation theory, with the ions held, on the structure from r²SCAN", "program": "dft", "known_error": "In our tests of HSE06 on 19 crystals without moments, the electronic permittivity was typically 2% from the measured one, and at worst 35% too low."}, "notes": ["The indices and the reflectance, at normal incidence, hold well below the gap and above the vibrations, and the polarisability is by Clausius and Mossotti's relation. A single permittivity is a mean over directions, and the single index and the reflectance follow from the mean electronic permittivity. The principal indices are listed lowest first, and the birefringence is their spread.", "Tensors have x along a and y in the plane of a and b, and a Born tensor is that of the atom at its site's listed position, with a row for each direction of the field. An element's sites are numbered in the structure's order.", "The structure's stability wasn't tested in HSE06.", "The remaining notes are on the crystal's structure and ground state.", "The gap in r²SCAN is typically 20 to 30% too narrow, by our tests."], "values": {"electronic_permittivity": 2.93, "refractive_index": 1.71, "principal_refractive_indices": [1.698, 1.713, 1.723], "birefringence": 0.024, "reflectance_below_the_gap": 0.069, "electronic_polarisability_Å3_per_formula_unit": 14.7, "electronic_permittivity_tensor": [[2.94, 0, -0.04], [0, 2.93, 0], [-0.04, 0, 2.91]], "born_charges_e": [{"site": "Sr", "mean": 2.54, "tensor": [[2.41, -0.1, 0.02], [0.06, 2.57, 0.03], [-0.11, -0.06, 2.64]]}, {"site": "Zn", "mean": 2.22, "tensor": [[2.23, 0.21, -0.37], [-0.18, 2.18, -0.1], [-0.13, 0.13, 2.27]]}, {"site": "Se1", "mean": 2.48, "tensor": [[2.16, 0.4, -0.26], [0.58, 2.31, 0.21], [-0.41, 0.2, 2.97]]}, {"site": "Se2", "mean": 2.5, "tensor": [[2.99, 0.35, 0.39], [0.08, 2.65, -0.47], [0.36, -0.31, 1.85]]}, {"site": "O1", "mean": -1.64, "tensor": [[-1.72, -0.29, 0.64], [0.12, -1.17, -0.38], [1.16, 0.05, -2.04]]}, {"site": "O2", "mean": -1.65, "tensor": [[-2.63, 0.48, 0.23], [0.15, -1.44, 0.03], [-0.28, 0.09, -0.88]]}, {"site": "O3", "mean": -1.56, "tensor": [[-0.96, 0.12, -0.12], [0.34, -1.32, 0.63], [-0.46, 0.19, -2.41]]}, {"site": "O4", "mean": -1.66, "tensor": [[-1.32, 0.75, 0.02], [0.26, -2.34, -0.32], [-0.05, -0.13, -1.31]]}, {"site": "O5", "mean": -1.58, "tensor": [[-1.39, 0.12, -0.43], [0.1, -1.4, 0.82], [-0.11, 0.13, -1.94]]}, {"site": "O6", "mean": -1.66, "tensor": [[-1.79, 0.69, -0.12], [0.34, -2.04, 0.25], [0.03, -0.18, -1.14]]}]}, "structure": {"cell": {"a": 4.511, "b": 14.936, "c": 10.025, "beta": 111.47}, "sites": [["Sr", "4e", 0.215, 0.1172, 0.4562], ["Zn", "4e", 0.0065, 0.1495, 0.7716], ["Se", "4e", 0.1295, 0.6949, 0.4394], ["Se", "4e", 0.4718, 0.504, 0.7221], ["O", "4e", 0.0828, 0.2113, 0.9506], ["O", "4e", 0.1006, 0.5186, 0.727], ["O", "4e", 0.1589, 0.1839, 0.2211], ["O", "4e", 0.2246, 0.6938, 0.9263], ["O", "4e", 0.3326, 0.5363, 0.1099], ["O", "4e", 0.4192, 0.115, 0.752]], "relaxed_in": "r²SCAN", "starting_structure": "a measured one from the Crystallography Open Database"}, "ground_state": {"method": "r²SCAN", "program": "dft", "energy_above_hull_meV_per_atom": 0, "magnetic_order": "none"}, "run_times": {"this_property": ["HSE06 single point (40 atoms, 6 k-points): 28 s on 16 vCPUs (AMD EPYC).", "HSE06 DFPT permittivity and Born charges with their ground state (40 atoms, 6 k-points, further k-points of its own for the field's response): 2.8 min on 32 vCPUs (AMD EPYC).", "Together these used 98 vCPU-minutes."]}}